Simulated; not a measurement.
{"formula": "Mn(H2PO4)2·2H2O", "space_group": "P2_1/c", "property": "surface energy and band edges", "of": {"face": "(1 1 -1)", "termination": "H, with half a plane of O at 0.65 Å, O at 1.14 Å, H at 1.49 Å, P at 1.76 Å, H at 2.09 Å, H2O at 2.21 Å, O at 2.33 Å, half a plane of O at 2.46 Å, H at 2.60 Å, H at 2.71 Å, O at 2.80 Å, O at 2.92 Å and O at 3.26 Å beneath it as cut"}, "method": {"name": "r²SCAN+U+rVV10 (U = 1.7 eV on Mn) on a slab, with HSE06 for the band edges that are marked so", "program": "dft", "known_error": "Magnets with a gap are untested, and on ten faces of other crystals ionisation energies were on average 0.8 eV too low in r²SCAN and 0.4 eV off in HSE06, and up to 1.7 and 1.1 too low. No slab in those tests had a U."}, "notes": ["The slab was started in the crystal's magnetic order, and no other was tried at the face.", "The band edges are the crystal's own, and leave out the face's states in the gap.", "Layers, chains or molecules can stay where the learned potential left them, with forces under the limit, so the outer atoms' moves are unsure.", "The moments are sizes, for each element's outermost atoms, however deep those lie. Each is within a sphere whose radius is about 0.4 of its atom's shortest bond, so a change in that bond at the face changes the value by that alone.", "The cut isn't flat, but goes round some atoms.", "The cut breaks 2.4 Mn–O (2.20 Å) bonds per nm², besides 9.8 H···O (1.56 to 1.69 Å) hydrogen bonds, for the two new faces together.", "With a U, the d or f electrons at a face may have several states, and no other was sought.", "The slab is bare and stoichiometric. A learned potential (PET-OMat) chose its cut and starting positions, from which r²SCAN+U+rVV10 relaxed it, with its middle held. A reconstruction may have been missed.", "The remaining notes are on the crystal's structure and ground state.", "In our tests on oxides of divalent Mn or Ni, the gap in r²SCAN with a U was mostly too narrow, by up to 1.8 eV.", "r²SCAN+U+rVV10 can choose the wrong magnetic order, or give one to a crystal that really has none."], "structure": {"cell": {"a": 5.261, "b": 10.183, "c": 8.67, "beta": 124.43}, "sites": [["Mn", "2a", 0, 0, 0], ["H", "4e", 0.1205, 0.2235, 0.5096], ["H", "4e", 0.4485, 0.609, 0.0945], ["H", "4e", 0.3962, 0.0458, 0.7194], ["H", "4e", 0.3849, 0.5772, 0.3223], ["P", "4e", 0.0959, 0.7157, 0.8383], ["O", "4e", 0.0232, 0.169, 0.8571], ["O", "4e", 0.1394, 0.17, 0.614], ["O", "4e", 0.1371, 0.6368, 0.3637], ["O", "4e", 0.4076, 0.6424, 0.9741], ["O", "4e", 0.4917, 0.0363, 0.2198]], "relaxed_in": "r²SCAN+U+rVV10 (U = 1.7 eV on Mn)", "starting_structure": "a measured one from the Crystallography Open Database", "slab": {"atoms": 210, "thickness_A": 23.3, "surface_cell": {"a": 7.16, "b": 11.46, "gamma": 91.3}}}, "values": {"surface_energy_J_per_m2": 0.46, "ionisation_energy_eV": 5.85, "electron_affinity_eV": 1.29, "ionisation_energy_hse06_eV": 6.6, "electron_affinity_hse06_eV": 0.82, "gap_at_face_eV": 4.46, "filled_surface_states_above_valence_top_eV": 0.11, "tensile_surface_stress_averaged_over_directions_N_per_m": 0.5, "outer_atoms_move_out_from_slab_middle_A": {"H": 0.26}, "moment_within_spheres_of_topmost_atoms_μB": {"Mn": 4.21}, "their_moment_within_spheres_in_the_crystal_μB": {"Mn": 4.29}}, "ground_state": {"method": "r²SCAN+U+rVV10", "program": "dft", "energy_above_hull_meV_per_atom": 0, "magnetic_order": "antiferromagnetic"}, "run_times": {"this_property": ["The learned potential PET-OMat, first guess at the structure, which DFT may not use (42 atoms): 14 s on 4 vCPUs (AMD EPYC).", "The learned potential PET-OMat, screening and relaxations of candidate slabs, 5 runs: from 8 s (at most 96 atoms) to 29 min (at most 200 atoms, 10 faces) on 16 vCPUs (AMD EPYC), summing to 55 min.", "r²SCAN+U+rVV10 relaxation in a fixed cell, 8 runs (spin-polarised, cell with vacuum): from 1.8 min (126 atoms, 4 k-points, 9 steps) to 4.5 min (210 atoms, 6 k-points, 9 steps) on 16 vCPUs (AMD EPYC), summing to 23 min.", "r²SCAN+U+rVV10 single point, 15 runs (spin-polarised): from 13 s (42 atoms, 36 k-points) to 2.2 min (210 atoms, 6 k-points, cell with vacuum) on 16 vCPUs (AMD EPYC), summing to 15 min.", "r²SCAN+U+rVV10 single point with band energies, 6 runs (spin-polarised): from 8 s (42 atoms, 12 k-points, bands at 1 k-point) to 5.2 min (210 atoms, 6 k-points, bands at 17 k-points, cell with vacuum) on 16 vCPUs (AMD EPYC), summing to 17 min.", "HSE06 single point with band energies (42 atoms, 12 k-points, bands at 2 k-points, spin-polarised): 81 s on 16 vCPUs (AMD EPYC).", "HSE06 single point, 4 runs (spin-polarised, cell with vacuum): from 2.1 min (84 atoms, 3 k-points) to 5.0 min (126 atoms, 4 k-points) on 16 vCPUs (AMD EPYC), summing to 16 min.", "Together these used 34 vCPU-hours.", "These runs were for 4 cuts of its faces together."]}}